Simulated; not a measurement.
{"formula": "Si2Se3S", "space_group": "Cm", "property": "phonon spectrum", "method": {"name": "harmonic phonons by finite displacements in r²SCAN+rVV10", "program": "The DFT code for the forces and phonopy 4.13 for the interpolation, with our own scripts for the force constants and sums", "known_error": "In our tests of r²SCAN on insulators without moments, the highest optical frequency at Γ, without any longitudinal shift, was typically 1.3% from the measured one (91 crystals) and the entropy at 298 K 1.2% (62), with nine in ten within about 6 and 4%, but one soft polar mode was 30% too low."}, "notes": ["The force constants are from frozen waves at 6 distinct wavevectors, on a superlattice that is at least 11 Å across.", "The LO–TO splitting is from Born charges and ε∞ found by perturbation theory with r²SCAN.", "The optical frequencies at Γ are without the shift of the longitudinal modes.", "The sums over the modes are given whether or not the crystal survives to each temperature, and leave out anharmonicity and thermal expansion.", "An instability between the calculated wavevectors could be missed, as could a weak one to a uniform strain.", "The Debye temperature is that of a Debye spectrum with the same mean frequency, and can lie far from the usual one, which rests on the sound waves.", "The dispersion's lines are in the reciprocal axes of the conventional cell, and run from Γ up to the wave that doubles the primitive cell. A point with * is interpolated, which is least sure for the lowest branches, and can make a real mode imaginary. At ζ = 0 the longitudinal modes have their shift for that direction.", "Wavevectors q are in the reciprocal axes of the conventional cell.", "The remaining notes are on the crystal's structure and ground state.", "The gap in r²SCAN+rVV10 is typically 20 to 30% too narrow, by our tests."], "caution": "Some of these results are doubtful; see the notes after them.", "structure": {"cell": {"a": 11.293, "b": 5.759, "c": 5.856, "beta": 121.02}, "sites": [["Si", "4b", 0, 0.2467, 0], ["Se", "2a", 0.1249, 0, 0.3472], ["Se", "2a", 0.3727, 0, 0.0863], ["Se", "2a", 0.6225, 0, 0.9012], ["S", "2a", 0.8865, 0, 0.6876]], "relaxed_in": "r²SCAN+rVV10", "starting_structure": "a calculated one from the Open Quantum Materials Database"}, "values": {"has_imaginary_modes": null, "highest_frequency_cm-1": 574, "optical_frequencies_at_gamma_cm-1": [55, 93, 120, 120, 136, 148, 220, 243, 297, 347, 366, 432, 463, 498, 561], "highest_longitudinal_frequency_at_gamma_cm-1": 566, "frequencies_at_zone_boundary_cm-1": {"q = (0, 0, 1/2)": [12, 20, 38, 57, 86, 113, 122, 133, 149, 221, 244, 299, 346, 366, 432, 467, 510, 568], "q = (1, 0, 1/2)": [23, 27, 38, 56, 85, 117, 122, 136, 142, 223, 243, 297, 347, 365, 433, 476, 506, 566], "q = (1, 0, 0)": [30, 44, 51, 56, 92, 113, 115, 131, 141, 224, 244, 301, 346, 365, 432, 475, 514, 574], "q = (1/2, 1/2, 0)": [34, 39, 71, 76, 91, 94, 133, 143, 162, 174, 256, 293, 358, 391, 464, 485, 515, 555], "q = (1/2, 1/2, 1/2)": [47, 49, 64, 75, 89, 91, 133, 142, 163, 173, 255, 293, 358, 391, 475, 482, 505, 557]}, "dispersion_cm-1": {"(ζ, 0, 0)": {"ζ = 0": [0, 0, 0, 55, 93, 120, 120, 136, 148, 220, 243, 297, 347, 366, 433, 471, 502, 563], "ζ = 1/4*": [11, 15, 18, 56, 93, 119, 120, 135, 147, 221, 243, 297, 347, 366, 433, 472, 504, 565], "ζ = 1/2*": [21, 30, 34, 56, 92, 117, 118, 133, 144, 222, 243, 299, 346, 366, 433, 473, 508, 568], "ζ = 3/4*": [28, 40, 46, 56, 92, 114, 116, 131, 142, 223, 244, 300, 346, 365, 433, 475, 512, 572], "ζ = 1": [30, 44, 51, 56, 92, 113, 115, 131, 141, 224, 244, 301, 346, 365, 432, 475, 514, 574]}, "(0, ζ, 0)": {"ζ = 0": [0, 0, 0, 55, 93, 120, 120, 136, 148, 220, 243, 297, 347, 384, 463, 498, 510, 561], "ζ = 1/4*": [14, 24, 64, 80, 90, 103, 105, 142, 157, 199, 252, 295, 352, 388, 463, 491, 518, 557], "ζ = 1/2*": [26, 41, 74, 80, 89, 91, 132, 143, 162, 174, 256, 293, 358, 391, 466, 482, 518, 556], "ζ = 3/4*": [47, 50, 63, 79, 87, 96, 98, 143, 154, 205, 252, 296, 353, 381, 454, 472, 512, 567], "ζ = 1": [30, 44, 51, 56, 92, 113, 115, 131, 141, 224, 244, 301, 346, 365, 432, 475, 514, 574]}, "(0, 0, ζ)": {"ζ = 0": [0, 0, 0, 55, 93, 120, 121, 136, 148, 220, 243, 297, 347, 366, 433, 463, 506, 566], "ζ = 1/8*": [4, 6, 21, 54, 92, 120, 121, 135, 148, 220, 243, 297, 347, 366, 433, 463, 507, 566], "ζ = 1/4*": [8, 12, 38, 50, 89, 117, 121, 134, 148, 220, 243, 298, 346, 366, 432, 464, 508, 567], "ζ = 3/8*": [11, 17, 40, 54, 87, 114, 122, 133, 149, 221, 244, 299, 346, 366, 432, 466, 509, 568], "ζ = 1/2": [12, 20, 38, 57, 86, 113, 122, 133, 149, 221, 244, 299, 346, 366, 432, 467, 510, 568]}}, "density_of_states": {"bin_width_cm-1": 40, "percent_of_modes": [7, 14, 17, 11, 4, 3, 6, 6, 6, 6, 1, 8, 7, 2, 3]}, "mean_frequency_cm-1": 238, "mean_frequency_by_element_cm-1": {"Si": 375, "Se": 142, "S": 253}, "debye_temperature_of_the_mean_frequency_K": 456, "widest_gap_cm-1": 45, "branch_groups": [{"branches": 9, "range_cm-1": [0, 163], "kinetic_energy_percent": {"Se": 73, "S": 16, "Si": 12}}, {"branches": 1, "range_cm-1": [173, 224], "kinetic_energy_percent": {"Se": 66, "S": 18, "Si": 16}}, {"branches": 1, "range_cm-1": [243, 256], "kinetic_energy_percent": {"Se": 65, "S": 23, "Si": 12}}, {"branches": 1, "range_cm-1": [292, 301], "kinetic_energy_percent": {"Se": 45, "S": 39, "Si": 16}}, {"branches": 1, "range_cm-1": [346, 358], "kinetic_energy_percent": {"Si": 82, "Se": 18}}, {"branches": 1, "range_cm-1": [365, 392], "kinetic_energy_percent": {"Si": 74, "S": 13, "Se": 13}}, {"branches": 3, "range_cm-1": [432, 520], "kinetic_energy_percent": {"Si": 77, "Se": 12, "S": 11}}, {"branches": 1, "range_cm-1": [554, 574], "kinetic_energy_percent": {"Si": 65, "S": 34}}], "zero_point_energy_meV_per_atom": 44.2, "vibrational_free_energy_meV_per_atom": {"50 K": 43, "100 K": 38, "200 K": 19, "298 K": -10, "600 K": -137, "1000 K": -364}, "vibrational_entropy_J_per_K_mol_atoms": {"50 K": 5.7, "100 K": 12.8, "200 K": 23.9, "298 K": 32.0, "600 K": 48.0, "1000 K": 60.4}, "isochoric_heat_capacity_J_per_K_mol_atoms": {"50 K": 7.7, "100 K": 12.9, "200 K": 18.9, "298 K": 21.6, "600 K": 24.0, "1000 K": 24.6}, "isochoric_specific_heat_at_298_K_J_per_g_K": 0.398, "mean_on_site_force_constant_N_per_m": {"Si": 273, "Se": 151, "S": 173}, "rms_displacement_along_one_axis_at_298_K_Å": null, "rms_displacement_along_one_axis_at_0_K_Å": null, "rms_displacement_by_axis_at_298_K_Å": null}, "ground_state": {"method": "r²SCAN+rVV10", "program": "dft", "energy_above_hull_meV_per_atom": 17, "magnetic_order": "none"}, "notes_on_the_results": {"notes": ["The zone's boundary is listed only where a wave doubles the cell. The softest mode there has 73% of its kinetic energy on Se and 17% on Si, and moves the atoms mostly along b.", "A mode at Γ or on the zone's boundary is too soft, beside the calculation's noise, to be sure of its frequency or that it's real, so the displacements are unsettled and may be far off, and the sums at 50 to 200 K are less sure than the rest."]}, "run_times": {"this_property": ["r²SCAN+rVV10 single point, 23 runs (6 atoms, 128 k-points): 14 to 20 s each on 4 vCPUs (AMD EPYC), summing to 6.5 min.", "r²SCAN+rVV10 single point, 69 runs (12 atoms, 64 k-points): 8 to 24 s each on 16 vCPUs, summing to 13 min.", "r²SCAN DFPT permittivity and Born charges with their ground state (6 atoms, 120 k-points, further k-points of its own for the field's response): 11 s on 16 vCPUs (AMD EPYC).", "phonopy, phonon spectrum and thermal properties from given force constants (6 atoms): 3 s on 4 vCPUs (Intel Xeon).", "phonopy, phonon density of states from given force constants (6 atoms): 2 s on 4 vCPUs (Intel Xeon).", "phonopy, phonon dispersion from given force constants (6 atoms): 2 s on 4 vCPUs (Intel Xeon).", "Together these used 4.0 vCPU-hours."]}}